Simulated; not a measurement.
{"formula": "AgCuS", "space_group": "Cmcm", "property": "point defect", "of": {"defect": "N on S's site"}, "method": {"name": "r²SCAN supercell at one k-point, searched from several starting structures in PBEsol, corrected for its size, and set against HSE06's band edges", "program": "VASP 6.6.1, with our DFT code for the band edges and the permittivity, and pydefect 0.10.1 for the correction", "known_error": "Twenty-four acceptors' levels were 0.26 eV from measured ones on average, and mostly too deep; formation energies were 0.5 eV off for Schottky and Frenkel pairs, nearly all in halides, and a like calculation of neutral oxygen vacancies was 0.8 eV off."}, "notes": ["Charges from +1 to −1 were calculated, in a supercell of 48 atoms whose images lie 10.4 Å apart. There, at one mean-value k-point, away from Γ, VASP relaxed eight defect structures with PBEsol, and then, with r²SCAN, the best at each charge that the defect held. A relaxation stops, often at its first step in the second functional, once it is predicted to gain under 4 meV more in the first or 8 meV in the second, and that gain is counted. One that runs out of steps may have up to 50 meV left. The size correction (after Kumagai and Oba) uses a static permittivity of 11.0 to 13.0 by axis, from our DFT code's perturbation theory with r²SCAN. That functional gives this crystal a direct gap of only 0.43 eV, so the permittivity is a rough one, from a coarse k-mesh that avoids the points of high symmetry.", "Only the nearest neighbours are listed, so longer bonds may be left out.", "The remaining notes are on the crystal's structure and ground state.", "r²SCAN puts Cu's and Ag's filled d levels too high, so such a compound's gap is typically 0.6 to 1.1 eV too narrow, and can close."], "caution": "Some of these results are doubtful; see the notes after them.", "structure": {"cell": {"a": 3.93, "b": 6.767, "c": 8.273}, "sites": [["Ag", "4a", 0, 0, 0], ["Cu", "4c", 0, 0.4708, 0.25], ["S", "4c", 0, 0.8072, 0.25]], "relaxed_in": "r²SCAN", "starting_structure": "a measured one from the Crystallography Open Database"}, "values": {"stable_charges": null, "transition_levels": null, "formation_energy_with_fermi_level_at_valence_band_top_eV": null, "formation_energy_with_fermi_level_in_mid_gap_eV": null}, "ground_state": {"method": "r²SCAN", "program": "our DFT code", "energy_above_hull_meV_per_atom": 17, "magnetic_order": "none"}, "notes_on_the_results": {"notes": ["The band edges are HSE06's, by our DFT code, 1.0 eV apart. Aligned by the mean electrostatic potential, HSE06's valence-band top lies 0.65 eV below r²SCAN's, and its conduction-band bottom 0.04 eV below r²SCAN's, whose gap is 0.42 eV with the supercell's settings. Unless it is said below, a deep level stays put while those edges move, so its depth changes by that edge's shift.", "The defect's levels aren't settled, since at a charge of +1 the whole cell rearranged. Started from the same rearrangement, the perfect supercell gains nothing that matters in PBEsol, so the rearrangement is the defect's own, and reaches too far for this cell.", "The study goes on without counting those runs of the defect, so none of the numbers below is settled. That leaves no calculated state at a charge of +1, though one there may be stable. It may lie far lower, so any formation energy below may be far too high, and any charge beyond those that were calculated is a guess. As the Fermi level rises through the gap, the defect's charge goes from 0 to −1. (0/−1) is shallow: no deeper state of its hole was found, and a hydrogen-like model with a calculated band mass of 0.48 free-electron masses binds it by roughly 0.045 eV.", "At a charge of −1, it has 3 Cu at 1.86 to 1.92 Å and 2 Ag at 2.19 Å, where S had 3 Cu at 2.26 Å and 2 Ag at 2.45 Å, and lies 0.3 Å off the site, and 3 Cu atoms have moved 0.6 to 0.7 Å off their sites.", "Formation energy, not settled: 2.78 eV with the Fermi level in mid-gap (3.25 eV at the valence-band top and 2.27 eV at the conduction-band bottom), under the conditions of growth that favour the defect most, with chemical potentials, counted from the elements at 0 K, of −1.03 eV for N and −0.42 eV for S, in equilibrium with N₂ gas at 1000 K and 1 bar, solid Cu₃S₂ (structure by analogy) and solid CuS from our own calculations. These energies put the crystal 17 meV per atom above its competing phases of other formulas, which is within the functional's error, so it is taken as level with them, which narrows the chemical potentials' range or fixes them.", "At a charge of +1 at least one starting structure didn't settle, or rearranged the whole cell, and is left out.", "These further numbers aren't settled. A state at a charge of +1 isn't counted, since the whole cell rearranged. If it is counted, then by r²SCAN's own states, at +1 and −1, the uncounted state at a charge of +1 misses being stable by 1.65 eV.", "Another form of this crystal is 1 meV per atom lower, so this one may be unstable to a distortion that this supercell can't hold.", "The remaining notes are on the crystal's structure and ground state.", "The crystal's relaxation began in space group Cmc2_1 with 6 atoms in the primitive cell, and ended within 0.03 Å of the higher symmetry of space group Cmcm."]}, "run_times": {"this_property": ["Our DFT code, r²SCAN single point, 2 runs (6 atoms): 13 s (108 k-points) and 27 s (384 k-points) on 4 vCPUs (Intel Xeon).", "Our DFT code, HSE06 single point with band energies (6 atoms, 144 k-points, bands at 4 k-points): 51 s on 16 vCPUs (Intel Xeon).", "Our DFT code, r²SCAN single point with band energies (6 atoms, 180 k-points, bands at 4 k-points): 16 s on 4 vCPUs (Intel Xeon).", "Our DFT code, r²SCAN DFPT permittivity and Born charges with their ground state (6 atoms, 108 k-points): 10 min on 4 vCPUs (Intel Xeon).", "Our DFT code, r²SCAN DFPT Γ-point phonons with their ground state (6 atoms, 108 k-points): 4.6 min on 16 vCPUs (Intel Xeon).", "pydefect, finite-size charge corrections, 8 runs: 2 to 3 s each on 4 vCPUs (AMD EPYC), summing to 18 s.", "Its runs, timed or not, include those on the perfect crystal, and any on an element, but not those behind its hull of competing phases."]}}